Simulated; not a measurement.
{"series": "Ions by the loss of F from InFₙ, in the gas", "what_changes": "the number of F ligands, n", "about": "These values are gathered from the members' own records, and the series may have further members that aren't given here. A pair of members is compared in the methods that have both. The methods disagree on it if two put it in opposite orders, each by more than any stated margin, and it's otherwise too close to tell if one is within that margin. Signs are counted likewise. A percentage is null where the mean size is within the margin. Agreement between methods doesn't show that they're right.", "quantities": [{"quantity": "the threshold at 0 K of dissociative attachment, with the electron on what is lost, in eV", "methods_and_checks": ["A threshold is the least energy that an electron has to bring for the parts at rest, with no barrier or resonance calculated, and a negative one means that the step gives out energy. Single points in PySCF, in a triple-zeta basis with diffuse functions (quadruple zeta for CCSD(T)), on ωB97X-D3(BJ) structures, with a shared spin–orbit shift and, unless the value is vertical, zero-point energy. A member may never have been made. Each ion has the lowest form that any start reached. Other isomers weren't searched for, and may lie lower. Thresholds of attachment aren't checked against measurements."], "members": [{"member": "e⁻ + InF → In + F⁻", "ωB97M-V": 2.01, "PBE0-D3(BJ)": 2.0, "r²SCAN-D4": 2.1, "B2GP-PLYP-D3(BJ)": 2.0, "CCSD(T)": 2.03}, {"member": "e⁻ + InF2 → InF + F⁻", "ωB97M-V": -0.78, "PBE0-D3(BJ)": -0.69, "r²SCAN-D4": -0.53, "B2GP-PLYP-D3(BJ)": -0.9, "CCSD(T)": -0.84}, {"member": "e⁻ + InF3 → InF2 + F⁻", "ωB97M-V": 1.02, "PBE0-D3(BJ)": 0.96, "r²SCAN-D4": 0.99, "B2GP-PLYP-D3(BJ)": 0.95, "CCSD(T)": 1.09}], "agreement": {"margin": 0.05, "all methods": {"on_each_member's_sign": {"agree": 3, "disagree": 0}, "on_each_pair's_order": {"agree": 3, "disagree": 0}}, "PBE0-D3(BJ) against ωB97M-V": {"on_each_member's_sign": {"agree": 3, "disagree": 0}, "on_each_pair's_order": {"agree": 3, "disagree": 0}, "mean_difference": 0.00667, "mean_absolute_difference_as_percent_of_the_mean_size": 4.2, "mean_absolute_difference_in_changes_between_members_as_percent_of_their_mean_size": 5.4}, "r²SCAN-D4 against ωB97M-V": {"on_each_member's_sign": {"agree": 3, "disagree": 0}, "on_each_pair's_order": {"agree": 3, "disagree": 0}, "mean_difference": 0.103, "mean_absolute_difference_as_percent_of_the_mean_size": 9.7, "mean_absolute_difference_in_changes_between_members_as_percent_of_their_mean_size": 10.0}, "B2GP-PLYP-D3(BJ) against ωB97M-V": {"on_each_member's_sign": {"agree": 3, "disagree": 0}, "on_each_pair's_order": {"agree": 3, "disagree": 0}, "mean_difference": -0.0667, "mean_absolute_difference_as_percent_of_the_mean_size": 5.2, "mean_absolute_difference_in_changes_between_members_as_percent_of_their_mean_size": 3.9}, "CCSD(T) against ωB97M-V": {"on_each_member's_sign": {"agree": 3, "disagree": 0}, "on_each_pair's_order": {"agree": 3, "disagree": 0}, "mean_difference": 0.01, "mean_absolute_difference_as_percent_of_the_mean_size": 3.9, "mean_absolute_difference_in_changes_between_members_as_percent_of_their_mean_size": 4.7}}}, {"quantity": "the threshold at 0 K of dissociative ionisation, in eV", "methods_and_checks": ["A threshold is the least energy that an electron has to bring for the parts at rest, with no barrier or resonance calculated, and a negative one means that the step gives out energy. Single points in PySCF, in a triple-zeta basis with diffuse functions (quadruple zeta for CCSD(T)), on ωB97X-D3(BJ) structures, with a shared spin–orbit shift and, unless the value is vertical, zero-point energy. A member may never have been made. Each ion has the lowest form that any start reached. Other isomers weren't searched for, and may lie lower. The check that follows covers only the members that are marked as within it. On 16 measured thresholds of dissociative ionisation (of halomethanes, three hydrides and three carbonyls), ωB97M-V is off by a mean of 0.25 eV (2.1%), which passes the limit of 3% that was set beforehand, as do its trends."], "members": [{"member": "e⁻ + InF → In⁺ + F + 2 e⁻", "ωB97M-V": 11.11, "PBE0-D3(BJ)": 11.04, "r²SCAN-D4": 11.3, "B2GP-PLYP-D3(BJ)": 11.09, "CCSD(T)": 11.13}, {"member": "e⁻ + InF2 → InF⁺ + F + 2 e⁻", "ωB97M-V": 12.56, "PBE0-D3(BJ)": 12.44, "r²SCAN-D4": 12.64, "B2GP-PLYP-D3(BJ)": 12.51, "CCSD(T)": 12.58}, {"member": "e⁻ + InF3 → InF2⁺ + F + 2 e⁻", "ωB97M-V": 13.34, "PBE0-D3(BJ)": 13.22, "r²SCAN-D4": 13.37, "B2GP-PLYP-D3(BJ)": 13.35, "CCSD(T)": 13.44}], "agreement": {"margin": 0.05, "all methods": {"on_each_member's_sign": {"agree": 3, "disagree": 0}, "on_each_pair's_order": {"agree": 3, "disagree": 0}}, "PBE0-D3(BJ) against ωB97M-V": {"on_each_member's_sign": {"agree": 3, "disagree": 0}, "on_each_pair's_order": {"agree": 3, "disagree": 0}, "mean_difference": -0.103, "mean_absolute_difference_as_percent_of_the_mean_size": 0.8, "mean_absolute_difference_in_changes_between_members_as_percent_of_their_mean_size": 2.2}, "r²SCAN-D4 against ωB97M-V": {"on_each_member's_sign": {"agree": 3, "disagree": 0}, "on_each_pair's_order": {"agree": 3, "disagree": 0}, "mean_difference": 0.1, "mean_absolute_difference_as_percent_of_the_mean_size": 0.8, "mean_absolute_difference_in_changes_between_members_as_percent_of_their_mean_size": 7.2}, "B2GP-PLYP-D3(BJ) against ωB97M-V": {"on_each_member's_sign": {"agree": 3, "disagree": 0}, "on_each_pair's_order": {"agree": 3, "disagree": 0}, "mean_difference": -0.02, "mean_absolute_difference_as_percent_of_the_mean_size": 0.2, "mean_absolute_difference_in_changes_between_members_as_percent_of_their_mean_size": 2.7}, "CCSD(T) against ωB97M-V": {"on_each_member's_sign": {"agree": 3, "disagree": 0}, "on_each_pair's_order": {"agree": 3, "disagree": 0}, "mean_difference": 0.0467, "mean_absolute_difference_as_percent_of_the_mean_size": 0.4, "mean_absolute_difference_in_changes_between_members_as_percent_of_their_mean_size": 3.6}}}, {"quantity": "the threshold at 0 K of dissociative attachment, with the electron on what remains, in eV", "methods_and_checks": ["A threshold is the least energy that an electron has to bring for the parts at rest, with no barrier or resonance calculated, and a negative one means that the step gives out energy. Single points in PySCF, in a triple-zeta basis with diffuse functions (quadruple zeta for CCSD(T)), on ωB97X-D3(BJ) structures, with a shared spin–orbit shift and, unless the value is vertical, zero-point energy. A member may never have been made. Each ion has the lowest form that any start reached. Other isomers weren't searched for, and may lie lower. Thresholds of attachment aren't checked against measurements."], "members": [{"member": "e⁻ + InF → In⁻ + F", "note": "One determinant may give only part of the spin–orbit lowering of the free In⁻, so thresholds that produce it may be too high.", "ωB97M-V": 5.11, "PBE0-D3(BJ)": 4.85, "r²SCAN-D4": 4.94, "B2GP-PLYP-D3(BJ)": 5.12, "CCSD(T)": 5.07}, {"member": "e⁻ + InF2 → InF⁻ + F", "ωB97M-V": 2.37, "PBE0-D3(BJ)": 2.24, "r²SCAN-D4": 2.42, "B2GP-PLYP-D3(BJ)": 2.28, "CCSD(T)": 2.3}, {"member": "e⁻ + InF3 → InF2⁻ + F", "ωB97M-V": 1.19, "PBE0-D3(BJ)": 1.11, "r²SCAN-D4": 1.24, "B2GP-PLYP-D3(BJ)": 1.09, "CCSD(T)": 1.21}], "agreement": {"margin": 0.05, "all methods": {"on_each_member's_sign": {"agree": 3, "disagree": 0}, "on_each_pair's_order": {"agree": 3, "disagree": 0}}, "PBE0-D3(BJ) against ωB97M-V": {"on_each_member's_sign": {"agree": 3, "disagree": 0}, "on_each_pair's_order": {"agree": 3, "disagree": 0}, "mean_difference": -0.157, "mean_absolute_difference_as_percent_of_the_mean_size": 5.4, "mean_absolute_difference_in_changes_between_members_as_percent_of_their_mean_size": 4.6}, "r²SCAN-D4 against ωB97M-V": {"on_each_member's_sign": {"agree": 3, "disagree": 0}, "on_each_pair's_order": {"agree": 3, "disagree": 0}, "mean_difference": -0.0233, "mean_absolute_difference_as_percent_of_the_mean_size": 3.1, "mean_absolute_difference_in_changes_between_members_as_percent_of_their_mean_size": 5.6}, "B2GP-PLYP-D3(BJ) against ωB97M-V": {"on_each_member's_sign": {"agree": 3, "disagree": 0}, "on_each_pair's_order": {"agree": 3, "disagree": 0}, "mean_difference": -0.06, "mean_absolute_difference_as_percent_of_the_mean_size": 2.3, "mean_absolute_difference_in_changes_between_members_as_percent_of_their_mean_size": 2.8}, "CCSD(T) against ωB97M-V": {"on_each_member's_sign": {"agree": 3, "disagree": 0}, "on_each_pair's_order": {"agree": 3, "disagree": 0}, "mean_difference": -0.03, "mean_absolute_difference_as_percent_of_the_mean_size": 1.5, "mean_absolute_difference_in_changes_between_members_as_percent_of_their_mean_size": 2.3}}}]}